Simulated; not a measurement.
{"formula": "Mg2Ge", "space_group": "Fm-3m", "property": "the electronic permittivity and Born charges in a chosen functional, on the same structure", "method": {"name": "the electrons' response, starting from the crystal as relaxed in r²SCAN", "program": "our DFT code", "settings": {"functional": "r2scan"}, "run_in": "r²SCAN", "as_run": ["Our DFT code calculated the response to a field by perturbation theory in r²SCAN, on the structure from r²SCAN."], "by_quantity": ["birefringence: r²SCAN, on the structure from r²SCAN, of the electrons alone, at long wavelengths; in size", "electronic permittivity: r²SCAN, on the structure from r²SCAN", "refractive index: r²SCAN, on the structure from r²SCAN, of the electrons alone, at long wavelengths"], "in_general": "Perturbation theory in the chosen functional, with no U, gives the electrons' response to a uniform field, with local fields and exchange and correlation. The structure and magnetic order stay the ground state's, so a difference between functionals is the electrons' alone. Against about 20 crystals' measurements, the mean permittivity in PBEsol was typically 10% high, in r²SCAN 4% high and in HSE06 2% off, more at narrow gaps. Our DFT code, or in a repeat VASP, gives the permittivity and the Born charges, and our own scripts impose the crystal's symmetry and the charges' sum rule, and take square roots for the indices."}, "notes": ["Our DFT code calculated the response to a field by perturbation theory in r²SCAN, on the structure from r²SCAN."], "values": {"electronic_permittivity_in_r²SCAN": 13.03, "refractive_index_in_r²SCAN": 3.61, "birefringence_in_r²SCAN": 0}, "structure": {"cell": {"a": 6.367}, "sites": [["Mg", "8c", 0.25, 0.25, 0.25], ["Ge", "4a", 0, 0, 0]], "relaxed_in": "r²SCAN", "starting_structure": "a measured one from the Crystallography Open Database"}, "notes_on_the_results": {"notes": ["Electronic permittivity ε∞, with the ions held: 13.03. Well below the gap and above the vibrations, the mean gives a refractive index of 3.610.", "Born charges in e, as means over directions: Mg +1.74, Ge −3.49."]}, "run_times": {"this_calculation": ["Our DFT code, r²SCAN single point (3 atoms, 6×6×6 k-mesh): 2 s on 4 vCPUs (Intel Xeon).", "Our DFT code, r²SCAN DFPT permittivity and Born charges with their ground state (3 atoms, 6×6×6 k-mesh, 8×8×8 non-uniform k-mesh for the field's response in a reduced basis): 30 s on 4 vCPUs (Intel Xeon).", "Together these used 2.1 vCPU-minutes."]}}